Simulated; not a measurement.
{"material": "amorphous Si₀.₇Ba₀.₃O₁.₇ on GaN", "family": "amorphous insulators on GaN and silicon carbide", "design": {"channel": "GaN", "host": "Si", "guest": "Ba", "share": 0.3, "nitrogen": 0}, "what": "one periodic stack of amorphous Si₀.₇Ba₀.₃O₁.₇ and GaN(0001), with two interfaces", "formula": "Ba13Ga120H18N120O82Si30", "method": "Quenched from the melt with the learned potential PET-MAD, and partly relaxed in r²SCAN with the channel's inner planes held. The barriers use this stack's line-up, HSE06 edges for the channel, and dielectric-dependent PBE0 edges for the vibrating glass. The channel is two mirrored halves, whose backs are capped with hydrogen and face each other across a gap.", "check_against_measurements": {"summary": "Barriers for holes were compared with 18 photoemission values from three groups, mostly of simple oxides on GaN. A change of insulator within one group's values was 0.63 eV off, against 1.03 eV for predicting no change, but among the metal oxides alone it was hardly better than predicting no change. Barriers for electrons failed the same check (1.6 eV off, no better than no change), and oxynitrides, the interface's own dipole and the other properties are unchecked.", "properties": {"barrier for holes": {"bar": "missed, with an error in a change of 0.63 eV, where 0.5 was allowed and predicting no change gives 1.03", "least_change_taken_as_resolved": "0.65 eV"}}, "failed": {"barrier for electrons": "an error in a change of 1.63 eV, against a bar of 0.50 and 1.60 for predicting no change"}}, "known_limit": "Against 12 measured cases on GaN and SiC, ten of this method's conduction edges were within about 0.8 eV, as often high as low. MgO's was about 3 eV too low, and that of an oxide of Al and Ti 1.5 eV too high. So a change in the barrier for electrons between insulators was no better than predicting none.", "caveats": ["By our own rule, a cell is partly crystallised if its cations' strongest Bragg peak is over half a perfect crystal's. Glassy ones have 0.15 to 0.4 of it, and some lie between.", "The hybrid's gaps of these glasses can miss those of real films by about 2 eV either way. Silica's is 9.9 eV against a measured 8.9 (Afanas'ev and Stesmans, 2000), and MgO's barriers on GaN are 2.3 eV for holes and 0.1 for electrons, against a measured 1.2 and 2.8 (Supardan and colleagues, 2019)."], "against_photoemission": "This very pair wasn't compared. In the check's SiO₂ on GaN, the barrier for holes is within 0.1 eV of the median of 2 series of measurements (whose values span 1.2 eV). This design may miss by another amount.", "quench_ps": 13.8, "partly_crystallised": false, "strongest_bragg_peak_of_the_cations": 0.195, "barriers_ev": {"electrons": 3.372, "holes": 1.143}, "r2scan_gap_at_one_k_point_ev": 1.487, "largest_force_left_ev_angstrom": 0.134, "structure_from_learned_potential": {"lattice_angstrom": [[9.567, 5.524, 0.0], [-9.567, 5.524, 0.0], [0.0, 0.0, 49.654]], "sites_fractional": [["Ga", 0.9974, 0.4997, 0.5664], ["Ga", 0.1743, 0.836, 0.5665], ["Ga", 0.998, 0.9994, 0.5626], ["Ga", 0.1659, 0.334, 0.5668], ["Ga", 0.3414, 0.6901, 0.565], ["Ga", 0.333, 0.1673, 0.564], ["Ga", 0.4977, 0.4994, 0.5637], ["Ga", 0.6636, 0.8264, 0.5639], ["Ga", 0.4892, 0.9844, 0.564], ["Ga", 0.6655, 0.3362, 0.5642], ["Ga", 0.8392, 0.6709, 0.5609], ["Ga", 0.8203, 0.1614, 0.5689], ["N", 0.162, 0.6637, 0.5528], ["N", 0.3316, 0.0032, 0.5516], ["N", 0.1658, 0.1694, 0.5521], ["N", 0.332, 0.5086, 0.5543], ["N", 0.5103, 0.8346, 0.5486], ["N", 0.4989, 0.3355, 0.5516], ["N", 0.6673, 0.6619, 0.5515], ["N", 0.8288, 0.9993, 0.5528], ["N", 0.6561, 0.1633, 0.5532], ["N", 0.8347, 0.4999, 0.5511], ["N", 0.0053, 0.8357, 0.5505], ["N", 0.9955, 0.33, 0.5551], ["Ga", 0.1655, 0.6662, 0.5133], ["Ga", 0.3328, 0.0001, 0.5126], ["Ga", 0.1668, 0.1673, 0.5127], ["Ga", 0.3325, 0.5015, 0.5136], ["Ga", 0.5011, 0.8334, 0.511], ["Ga", 0.5002, 0.3334, 0.5123], ["Ga", 0.6664, 0.6663, 0.512], ["Ga", 0.8319, 0.0004, 0.5132], ["Ga", 0.6654, 0.1656, 0.5135], ["Ga", 0.834, 0.4995, 0.5121], ["Ga", 0.0019, 0.8342, 0.512], ["Ga", 0.999, 0.3324, 0.5142], ["N", 0.0, 0.5, 0.4999], ["N", 0.1667, 0.8333, 0.4999], ["N", 0.0, 0.0, 0.4999], ["N", 0.1667, 0.3333, 0.4999], ["N", 0.3333, 0.6667, 0.4999], ["N", 0.3333, 0.1667, 0.4999], ["N", 0.5, 0.5, 0.4999], ["N", 0.6667, 0.8333, 0.4999], ["N", 0.5, 0.0, 0.4999], ["N", 0.6667, 0.3333, 0.4999], ["N", 0.8333, 0.6667, 0.4999], ["N", 0.8333, 0.1667, 0.4999], ["Ga", 0.0, 0.5, 0.4605], ["Ga", 0.1667, 0.8333, 0.4605], ["Ga", 0.0, 0.0, 0.4605], ["Ga", 0.1667, 0.3333, 0.4605], ["Ga", 0.3333, 0.6667, 0.4605], ["Ga", 0.3333, 0.1667, 0.4605], ["Ga", 0.5, 0.5, 0.4605], ["Ga", 0.6667, 0.8333, 0.4605], ["Ga", 0.5, 0.0, 0.4605], ["Ga", 0.6667, 0.3333, 0.4605], ["Ga", 0.8333, 0.6667, 0.4605], ["Ga", 0.8333, 0.1667, 0.4605], ["N", 0.1667, 0.6667, 0.4476], ["N", 0.3333, 1.0, 0.4476], ["N", 0.1667, 0.1667, 0.4476], ["N", 0.3333, 0.5, 0.4476], ["N", 0.5, 0.8333, 0.4476], ["N", 0.5, 0.3333, 0.4476], ["N", 0.6667, 0.6667, 0.4476], ["N", 0.8333, 1.0, 0.4476], ["N", 0.6667, 0.1667, 0.4476], ["N", 0.8333, 0.5, 0.4476], ["N", 0.0, 0.8333, 0.4476], ["N", 1.0, 0.3333, 0.4476], ["Ga", 0.1667, 0.6667, 0.4081], ["Ga", 0.3333, 1.0, 0.4081], ["Ga", 0.1667, 0.1667, 0.4081], ["Ga", 0.3333, 0.5, 0.4081], ["Ga", 0.5, 0.8333, 0.4081], ["Ga", 0.5, 0.3333, 0.4081], ["Ga", 0.6667, 0.6667, 0.4081], ["Ga", 0.8333, 1.0, 0.4081], ["Ga", 0.6667, 0.1667, 0.4081], ["Ga", 0.8333, 0.5, 0.4081], ["Ga", 0.0, 0.8333, 0.4081], ["Ga", 1.0, 0.3333, 0.4081], ["N", 0.0, 0.5, 0.3953], ["N", 0.1667, 0.8333, 0.3953], ["N", 0.0, 0.0, 0.3953], ["N", 0.1667, 0.3333, 0.3953], ["N", 0.3333, 0.6667, 0.3953], ["N", 0.3333, 0.1667, 0.3953], ["N", 0.5, 0.5, 0.3953], ["N", 0.6667, 0.8333, 0.3953], ["N", 0.5, 0.0, 0.3953], ["N", 0.6667, 0.3333, 0.3953], ["N", 0.8333, 0.6667, 0.3953], ["N", 0.8333, 0.1667, 0.3953], ["Ga", 0.0, 0.5, 0.3558], ["Ga", 0.1667, 0.8333, 0.3558], ["Ga", 0.0, 0.0, 0.3558], ["Ga", 0.1667, 0.3333, 0.3558], ["Ga", 0.3333, 0.6667, 0.3558], ["Ga", 0.3333, 0.1667, 0.3558], ["Ga", 0.5, 0.5, 0.3558], ["Ga", 0.6667, 0.8333, 0.3558], ["Ga", 0.5, 0.0, 0.3558], ["Ga", 0.6667, 0.3333, 0.3558], ["Ga", 0.8333, 0.6667, 0.3558], ["Ga", 0.8333, 0.1667, 0.3558], ["N", 0.1667, 0.6667, 0.3429], ["N", 0.3333, 1.0, 0.3429], ["N", 0.1667, 0.1667, 0.3429], ["N", 0.3333, 0.5, 0.3429], ["N", 0.5, 0.8333, 0.3429], ["N", 0.5, 0.3333, 0.3429], ["N", 0.6667, 0.6667, 0.3429], ["N", 0.8333, 1.0, 0.3429], ["N", 0.6667, 0.1667, 0.3429], ["N", 0.8333, 0.5, 0.3429], ["N", 0.0, 0.8333, 0.3429], ["N", 1.0, 0.3333, 0.3429], ["H", 0.3333, 1.0, 0.3224], ["H", 0.1667, 0.1667, 0.3224], ["H", 0.3333, 0.5, 0.3224], ["H", 0.5, 0.8333, 0.3224], ["H", 0.6667, 0.6667, 0.3224], ["H", 0.6667, 0.1667, 0.3224], ["H", 0.8333, 0.5, 0.3224], ["H", 0.0, 0.8333, 0.3224], ["H", 1.0, 0.3333, 0.3224], ["Ga", 0.0029, 0.4971, 0.0012], ["Ga", 0.1665, 0.8286, 0.9978], ["Ga", 0.0066, 0.0021, 0.0017], ["Ga", 0.1731, 0.3328, 0.0017], ["Ga", 0.3332, 0.6644, 0.9981], ["Ga", 0.3492, 0.1623, 0.0005], ["Ga", 0.5039, 0.5025, 0.0024], ["Ga", 0.6711, 0.8332, 0.9992], ["Ga", 0.4984, 0.012, 0.9991], ["Ga", 0.6731, 0.3371, 0.9998], ["Ga", 0.8375, 0.6628, 0.0004], ["Ga", 0.8347, 0.1673, 0.0005], ["N", 0.1698, 0.6662, 0.0121], ["N", 0.3282, 0.9908, 0.0142], ["N", 0.1782, 0.1651, 0.0121], ["N", 0.3368, 0.5036, 0.0145], ["N", 0.5021, 0.839, 0.0091], ["N", 0.5045, 0.3343, 0.0129], ["N", 0.6727, 0.6696, 0.013], ["N", 0.8378, 0.0003, 0.0133], ["N", 0.6685, 0.1678, 0.0128], ["N", 0.8379, 0.4992, 0.0148], ["N", 0.0035, 0.8336, 0.0119], ["N", 0.0035, 0.3295, 0.0131], ["Ga", 0.1675, 0.6671, 0.0517], ["Ga", 0.3321, 0.9981, 0.0528], ["Ga", 0.1687, 0.1665, 0.0523], ["Ga", 0.3337, 0.5012, 0.0529], ["Ga", 0.4998, 0.834, 0.051], ["Ga", 0.5008, 0.3334, 0.0524], ["Ga", 0.6682, 0.6676, 0.0524], ["Ga", 0.8336, 1.0, 0.0524], ["Ga", 0.6668, 0.1669, 0.0522], ["Ga", 0.8337, 0.4997, 0.0529], ["Ga", 0.0009, 0.8329, 0.0519], ["Ga", 0.0002, 0.333, 0.0525], ["N", 0.0, 0.5, 0.0652], ["N", 0.1667, 0.8333, 0.0652], ["N", 0.0, 0.0, 0.0652], ["N", 0.1667, 0.3333, 0.0652], ["N", 0.3333, 0.6667, 0.0652], ["N", 0.3333, 0.1667, 0.0652], ["N", 0.5, 0.5, 0.0652], ["N", 0.6667, 0.8333, 0.0652], ["N", 0.5, 0.0, 0.0652], ["N", 0.6667, 0.3333, 0.0652], ["N", 0.8333, 0.6667, 0.0652], ["N", 0.8333, 0.1667, 0.0652], ["Ga", 0.0, 0.5, 0.1046], ["Ga", 0.1667, 0.8333, 0.1046], ["Ga", 0.0, 0.0, 0.1046], ["Ga", 0.1667, 0.3333, 0.1046], ["Ga", 0.3333, 0.6667, 0.1046], ["Ga", 0.3333, 0.1667, 0.1046], ["Ga", 0.5, 0.5, 0.1046], ["Ga", 0.6667, 0.8333, 0.1046], ["Ga", 0.5, 0.0, 0.1046], ["Ga", 0.6667, 0.3333, 0.1046], ["Ga", 0.8333, 0.6667, 0.1046], ["Ga", 0.8333, 0.1667, 0.1046], ["N", 0.1667, 0.6667, 0.1175], ["N", 0.3333, 1.0, 0.1175], ["N", 0.1667, 0.1667, 0.1175], ["N", 0.3333, 0.5, 0.1175], ["N", 0.5, 0.8333, 0.1175], ["N", 0.5, 0.3333, 0.1175], ["N", 0.6667, 0.6667, 0.1175], ["N", 0.8333, 1.0, 0.1175], ["N", 0.6667, 0.1667, 0.1175], ["N", 0.8333, 0.5, 0.1175], ["N", 0.0, 0.8333, 0.1175], ["N", 1.0, 0.3333, 0.1175], ["Ga", 0.1667, 0.6667, 0.1569], ["Ga", 0.3333, 1.0, 0.1569], ["Ga", 0.1667, 0.1667, 0.1569], ["Ga", 0.3333, 0.5, 0.1569], ["Ga", 0.5, 0.8333, 0.1569], ["Ga", 0.5, 0.3333, 0.1569], ["Ga", 0.6667, 0.6667, 0.1569], ["Ga", 0.8333, 1.0, 0.1569], ["Ga", 0.6667, 0.1667, 0.1569], ["Ga", 0.8333, 0.5, 0.1569], ["Ga", 0.0, 0.8333, 0.1569], ["Ga", 1.0, 0.3333, 0.1569], ["N", 0.0, 0.5, 0.1698], ["N", 0.1667, 0.8333, 0.1698], ["N", 0.0, 0.0, 0.1698], ["N", 0.1667, 0.3333, 0.1698], ["N", 0.3333, 0.6667, 0.1698], ["N", 0.3333, 0.1667, 0.1698], ["N", 0.5, 0.5, 0.1698], ["N", 0.6667, 0.8333, 0.1698], ["N", 0.5, 0.0, 0.1698], ["N", 0.6667, 0.3333, 0.1698], ["N", 0.8333, 0.6667, 0.1698], ["N", 0.8333, 0.1667, 0.1698], ["Ga", 0.0, 0.5, 0.2092], ["Ga", 0.1667, 0.8333, 0.2092], ["Ga", 0.0, 0.0, 0.2092], ["Ga", 0.1667, 0.3333, 0.2092], ["Ga", 0.3333, 0.6667, 0.2092], ["Ga", 0.3333, 0.1667, 0.2092], ["Ga", 0.5, 0.5, 0.2092], ["Ga", 0.6667, 0.8333, 0.2092], ["Ga", 0.5, 0.0, 0.2092], ["Ga", 0.6667, 0.3333, 0.2092], ["Ga", 0.8333, 0.6667, 0.2092], ["Ga", 0.8333, 0.1667, 0.2092], ["N", 0.1667, 0.6667, 0.2221], ["N", 0.3333, 1.0, 0.2221], ["N", 0.1667, 0.1667, 0.2221], ["N", 0.3333, 0.5, 0.2221], ["N", 0.5, 0.8333, 0.2221], ["N", 0.5, 0.3333, 0.2221], ["N", 0.6667, 0.6667, 0.2221], ["N", 0.8333, 1.0, 0.2221], ["N", 0.6667, 0.1667, 0.2221], ["N", 0.8333, 0.5, 0.2221], ["N", 0.0, 0.8333, 0.2221], ["N", 1.0, 0.3333, 0.2221], ["H", 0.3333, 1.0, 0.2427], ["H", 0.1667, 0.1667, 0.2427], ["H", 0.3333, 0.5, 0.2427], ["H", 0.5, 0.8333, 0.2427], ["H", 0.6667, 0.6667, 0.2427], ["H", 0.6667, 0.1667, 0.2427], ["H", 0.8333, 0.5, 0.2427], ["H", 0.0, 0.8333, 0.2427], ["H", 1.0, 0.3333, 0.2427], ["O", 0.8887, 0.2102, 0.6643], ["O", 0.2818, 0.923, 0.6975], ["O", 0.5882, 0.1479, 0.9194], ["O", 0.2585, 0.3792, 0.8465], ["O", 0.3663, 0.2182, 0.836], ["Si", 0.8031, 0.6406, 0.7184], ["O", 0.0417, 0.3558, 0.8767], ["Si", 0.6668, 0.662, 0.8536], ["O", 0.9567, 0.1808, 0.7153], ["O", 0.717, 0.8896, 0.6842], ["O", 0.4393, 0.7969, 0.8148], ["O", 0.8156, 0.1337, 0.9637], ["Ba", 0.1423, 0.1058, 0.8044], ["Si", 0.3321, 0.3035, 0.9149], ["O", 0.5626, 0.4094, 0.6689], ["O", 0.1694, 0.1797, 0.9188], ["O", 0.0501, 0.7448, 0.7654], ["Si", 0.8523, 0.201, 0.6961], ["O", 0.6927, 0.4198, 0.7871], ["O", 0.3263, 0.3975, 0.6944], ["O", 0.4634, 0.8343, 0.7045], ["O", 0.6305, 0.7531, 0.8331], ["Si", 0.9949, 0.8452, 0.6137], ["O", 0.052, 0.9019, 0.9243], ["O", 0.4264, 0.6275, 0.7714], ["O", 0.074, 0.4339, 0.8225], ["O", 0.3539, 0.1956, 0.601], ["O", 0.3191, 0.032, 0.9246], ["O", 0.4931, 0.5233, 0.9661], ["O", 0.8561, 0.6394, 0.9645], ["Si", 0.2978, 0.7834, 0.7019], ["Si", 0.1517, 0.7723, 0.7912], ["Si", 0.696, 0.2812, 0.7844], ["O", 0.5571, 0.9658, 0.6569], ["Ba", 0.7605, 0.0044, 0.7549], ["O", 0.9804, 0.8559, 0.645], ["O", 0.8502, 0.3477, 0.7027], ["Ba", 0.2001, 0.4216, 0.7436], ["Si", 0.3933, 0.7392, 0.7842], ["O", 0.7642, 0.6485, 0.6869], ["Si", 0.3112, 0.0636, 0.7155], ["O", 0.8164, 0.6784, 0.842], ["Ba", 0.1608, 0.4336, 0.6581], ["O", 0.9949, 0.0317, 0.963], ["Si", 0.3916, 0.3529, 0.8521], ["O", 0.9746, 0.6992, 0.7155], ["Ba", 0.7918, 0.9671, 0.6341], ["O", 0.0748, 0.9299, 0.8482], ["O", 0.5449, 0.1357, 0.7873], ["Si", 0.396, 0.3251, 0.6781], ["Si", 0.33, 0.3139, 0.6144], ["O", 0.6333, 0.6424, 0.6418], ["Si", 0.8354, 0.5276, 0.6119], ["O", 0.7027, 0.9582, 0.8007], ["Si", 0.4231, 0.0108, 0.7701], ["Si", 0.5157, 0.6304, 0.6199], ["O", 0.3439, 0.4547, 0.9226], ["Si", 0.6039, 0.8852, 0.8261], ["O", 0.5414, 0.4967, 0.8475], ["O", 0.6752, 0.7087, 0.8837], ["O", 0.6045, 0.9763, 0.8514], ["O", 0.3218, 0.2974, 0.647], ["Ba", 0.6835, 0.6397, 0.7864], ["O", 0.7135, 0.8532, 0.962], ["O", 0.2162, 0.7095, 0.73], ["O", 0.6041, 0.7577, 0.5991], ["Si", 0.6023, 0.9358, 0.6864], ["Ba", 0.3061, 0.8324, 0.6374], ["O", 0.1939, 0.32, 0.6039], ["Ba", 0.679, 0.606, 0.9247], ["O", 0.8109, 0.2679, 0.8033], ["O", 0.1919, 0.7806, 0.9067], ["O", 0.7444, 0.2637, 0.7527], ["O", 0.8007, 0.5277, 0.644], ["O", 0.1339, 0.8497, 0.6024], ["Si", 0.0415, 0.0376, 0.9297], ["O", 0.3822, 0.3123, 0.8845], ["O", 0.9843, 0.1962, 0.8323], ["Si", 0.4716, 0.1516, 0.9369], ["O", 0.8877, 0.0221, 0.9217], ["Si", 0.0586, 0.6676, 0.7388], ["O", 0.7717, 0.1405, 0.6037], ["O", 0.2227, 0.6776, 0.7851], ["O", 0.7016, 0.3668, 0.964], ["O", 0.9661, 0.9582, 0.5986], ["Si", 0.8497, 0.494, 0.9529], ["Ba", 0.1093, 0.5312, 0.9155], ["Si", 0.3413, 0.4892, 0.9551], ["O", 0.4574, 0.8852, 0.7651], ["O", 0.2088, 0.3456, 0.9657], ["O", 0.2245, 0.6724, 0.6783], ["O", 0.068, 0.7363, 0.8191], ["Ba", 0.763, 0.1402, 0.8858], ["O", 0.469, 0.4742, 0.6039], ["Ba", 0.9725, 0.9481, 0.6952], ["O", 0.4101, 0.0717, 0.741], ["Si", 0.9649, 0.2865, 0.8065], ["O", 0.9319, 0.8593, 0.802], ["O", 0.3696, 0.8406, 0.5887], ["Si", 0.8214, 0.3925, 0.7321], ["Si", 0.0982, 0.3495, 0.8478], ["O", 0.9714, 0.5157, 0.6043], ["O", 0.3777, 0.6205, 0.6311], ["O", 0.7381, 0.4781, 0.7278], ["Si", 0.8325, 0.007, 0.9534], ["O", 0.319, 0.6212, 0.9611], ["O", 0.6845, 0.0885, 0.7023], ["Si", 0.1871, 0.8757, 0.93], ["O", 0.6937, 0.3963, 0.6001], ["O", 0.7766, 0.7421, 0.7364], ["Ba", 0.3138, 0.9772, 0.8631], ["O", 0.8618, 0.6822, 0.6006], ["Si", 0.6905, 0.5616, 0.6605], ["Ba", 0.6744, 0.2242, 0.6432], ["O", 0.1766, 0.0629, 0.7261], ["O", 0.4444, 0.2878, 0.9336], ["O", 0.0241, 0.2539, 0.7796], ["O", 0.4566, 0.119, 0.9705], ["O", 0.1843, 0.8322, 0.9612], ["O", 0.2763, 0.941, 0.7883], ["O", 0.8586, 0.5029, 0.921], ["Si", 0.9661, 0.8041, 0.8293], ["O", 0.98, 0.4988, 0.7437], ["O", 0.9828, 0.4834, 0.9647], ["O", 0.3876, 0.186, 0.6917]]}, "structure_after_r2scan": {"lattice_angstrom": [[9.567, 5.524, 0.0], [-9.567, 5.524, 0.0], [0.0, 0.0, 49.654]], "sites_fractional": [["Ga", 0.9952, 0.4996, 0.5668], ["Ga", 0.1728, 0.8364, 0.5672], ["Ga", 0.9956, 0.9988, 0.5631], ["Ga", 0.1635, 0.3332, 0.5669], ["Ga", 0.3397, 0.69, 0.5653], ["Ga", 0.3311, 0.1669, 0.5641], ["Ga", 0.4956, 0.4988, 0.564], ["Ga", 0.6605, 0.8251, 0.5642], ["Ga", 0.4886, 0.9848, 0.5646], ["Ga", 0.6636, 0.336, 0.5644], ["Ga", 0.8374, 0.6704, 0.5612], ["Ga", 0.8162, 0.1601, 0.569], ["N", 0.1603, 0.664, 0.5531], ["N", 0.3303, 0.0026, 0.5518], ["N", 0.1637, 0.1685, 0.5522], ["N", 0.3303, 0.5081, 0.5544], ["N", 0.5082, 0.8346, 0.5488], ["N", 0.4971, 0.3355, 0.5516], ["N", 0.6654, 0.6613, 0.5518], ["N", 0.8261, 0.9983, 0.553], ["N", 0.654, 0.1639, 0.5529], ["N", 0.8331, 0.5, 0.5512], ["N", 0.0034, 0.8354, 0.5508], ["N", 0.9931, 0.3295, 0.5554], ["Ga", 0.1652, 0.6663, 0.5135], ["Ga", 0.3328, 0.0, 0.5128], ["Ga", 0.1664, 0.1671, 0.5129], ["Ga", 0.3322, 0.5016, 0.5137], ["Ga", 0.5011, 0.8337, 0.5112], ["Ga", 0.5001, 0.3335, 0.5125], ["Ga", 0.6662, 0.6663, 0.5122], ["Ga", 0.8315, 0.0002, 0.5134], ["Ga", 0.6648, 0.1656, 0.5135], ["Ga", 0.8339, 0.4996, 0.5123], ["Ga", 0.0018, 0.8342, 0.5123], ["Ga", 0.9986, 0.3323, 0.5144], ["N", 0.0, 0.5, 0.4999], ["N", 0.1667, 0.8333, 0.4999], ["N", 0.0, 0.0, 0.4999], ["N", 0.1667, 0.3333, 0.4999], ["N", 0.3333, 0.6667, 0.4999], ["N", 0.3333, 0.1667, 0.4999], ["N", 0.5, 0.5, 0.4999], ["N", 0.6667, 0.8333, 0.4999], ["N", 0.5, 0.0, 0.4999], ["N", 0.6667, 0.3333, 0.4999], ["N", 0.8333, 0.6667, 0.4999], ["N", 0.8333, 0.1667, 0.4999], ["Ga", 0.0, 0.5, 0.4605], ["Ga", 0.1667, 0.8333, 0.4605], ["Ga", 0.0, 0.0, 0.4605], ["Ga", 0.1667, 0.3333, 0.4605], ["Ga", 0.3333, 0.6667, 0.4605], ["Ga", 0.3333, 0.1667, 0.4605], ["Ga", 0.5, 0.5, 0.4605], ["Ga", 0.6667, 0.8333, 0.4605], ["Ga", 0.5, 0.0, 0.4605], ["Ga", 0.6667, 0.3333, 0.4605], ["Ga", 0.8333, 0.6667, 0.4605], ["Ga", 0.8333, 0.1667, 0.4605], ["N", 0.1667, 0.6667, 0.4476], ["N", 0.3333, 1.0, 0.4476], ["N", 0.1667, 0.1667, 0.4476], ["N", 0.3333, 0.5, 0.4476], ["N", 0.5, 0.8333, 0.4476], ["N", 0.5, 0.3333, 0.4476], ["N", 0.6667, 0.6667, 0.4476], ["N", 0.8333, 1.0, 0.4476], ["N", 0.6667, 0.1667, 0.4476], ["N", 0.8333, 0.5, 0.4476], ["N", 0.0, 0.8333, 0.4476], ["N", 1.0, 0.3333, 0.4476], ["Ga", 0.1667, 0.6667, 0.4081], ["Ga", 0.3333, 1.0, 0.4081], ["Ga", 0.1667, 0.1667, 0.4081], ["Ga", 0.3333, 0.5, 0.4081], ["Ga", 0.5, 0.8333, 0.4081], ["Ga", 0.5, 0.3333, 0.4081], ["Ga", 0.6667, 0.6667, 0.4081], ["Ga", 0.8333, 1.0, 0.4081], ["Ga", 0.6667, 0.1667, 0.4081], ["Ga", 0.8333, 0.5, 0.4081], ["Ga", 0.0, 0.8333, 0.4081], ["Ga", 1.0, 0.3333, 0.4081], ["N", 0.0, 0.5, 0.3953], ["N", 0.1667, 0.8333, 0.3953], ["N", 0.0, 0.0, 0.3953], ["N", 0.1667, 0.3333, 0.3953], ["N", 0.3333, 0.6667, 0.3953], ["N", 0.3333, 0.1667, 0.3953], ["N", 0.5, 0.5, 0.3953], ["N", 0.6667, 0.8333, 0.3953], ["N", 0.5, 0.0, 0.3953], ["N", 0.6667, 0.3333, 0.3953], ["N", 0.8333, 0.6667, 0.3953], ["N", 0.8333, 0.1667, 0.3953], ["Ga", 0.0, 0.5, 0.3558], ["Ga", 0.1667, 0.8333, 0.3558], ["Ga", 0.0, 0.0, 0.3558], ["Ga", 0.1667, 0.3333, 0.3558], ["Ga", 0.3333, 0.6667, 0.3558], ["Ga", 0.3333, 0.1667, 0.3558], ["Ga", 0.5, 0.5, 0.3558], ["Ga", 0.6667, 0.8333, 0.3558], ["Ga", 0.5, 0.0, 0.3558], ["Ga", 0.6667, 0.3333, 0.3558], ["Ga", 0.8333, 0.6667, 0.3558], ["Ga", 0.8333, 0.1667, 0.3558], ["N", 0.1667, 0.6667, 0.3429], ["N", 0.3333, 1.0, 0.3429], ["N", 0.1667, 0.1667, 0.3429], ["N", 0.3333, 0.5, 0.3429], ["N", 0.5, 0.8333, 0.3429], ["N", 0.5, 0.3333, 0.3429], ["N", 0.6667, 0.6667, 0.3429], ["N", 0.8333, 1.0, 0.3429], ["N", 0.6667, 0.1667, 0.3429], ["N", 0.8333, 0.5, 0.3429], ["N", 0.0, 0.8333, 0.3429], ["N", 1.0, 0.3333, 0.3429], ["H", 0.3333, 1.0, 0.3224], ["H", 0.1667, 0.1667, 0.3224], ["H", 0.3333, 0.5, 0.3224], ["H", 0.5, 0.8333, 0.3224], ["H", 0.6667, 0.6667, 0.3224], ["H", 0.6667, 0.1667, 0.3224], ["H", 0.8333, 0.5, 0.3224], ["H", 0.0, 0.8333, 0.3224], ["H", 1.0, 0.3333, 0.3224], ["Ga", 0.0023, 0.4981, 0.0011], ["Ga", 0.1663, 0.8301, 0.9975], ["Ga", 0.0058, 0.0029, 0.0015], ["Ga", 0.1722, 0.3335, 0.0018], ["Ga", 0.3324, 0.6652, 0.9982], ["Ga", 0.3486, 0.1634, 1.0], ["Ga", 0.503, 0.5029, 0.0023], ["Ga", 0.6702, 0.834, 0.9992], ["Ga", 0.4972, 0.0134, 0.9988], ["Ga", 0.6723, 0.3384, 0.9997], ["Ga", 0.8375, 0.6639, 0.0002], ["Ga", 0.8336, 0.168, 0.0005], ["N", 0.1692, 0.6674, 0.0122], ["N", 0.328, 0.9922, 0.0141], ["N", 0.1774, 0.1657, 0.0121], ["N", 0.3363, 0.5044, 0.0146], ["N", 0.5016, 0.8401, 0.0093], ["N", 0.5038, 0.3351, 0.013], ["N", 0.6723, 0.6703, 0.0129], ["N", 0.8372, 0.0011, 0.0133], ["N", 0.6677, 0.1688, 0.0127], ["N", 0.8377, 0.5004, 0.0148], ["N", 0.0034, 0.8349, 0.0119], ["N", 0.0026, 0.3302, 0.0132], ["Ga", 0.1674, 0.6673, 0.0516], ["Ga", 0.332, 0.9982, 0.0526], ["Ga", 0.1688, 0.1665, 0.0521], ["Ga", 0.3337, 0.5013, 0.0529], ["Ga", 0.4997, 0.8343, 0.0509], ["Ga", 0.5007, 0.3334, 0.0523], ["Ga", 0.6682, 0.6677, 0.0522], ["Ga", 0.8336, 0.0001, 0.0523], ["Ga", 0.6666, 0.1671, 0.0521], ["Ga", 0.8337, 0.4999, 0.0528], ["Ga", 0.001, 0.833, 0.0517], ["Ga", 0.0, 0.3331, 0.0524], ["N", 0.0, 0.5, 0.0652], ["N", 0.1667, 0.8333, 0.0652], ["N", 0.0, 0.0, 0.0652], ["N", 0.1667, 0.3333, 0.0652], ["N", 0.3333, 0.6667, 0.0652], ["N", 0.3333, 0.1667, 0.0652], ["N", 0.5, 0.5, 0.0652], ["N", 0.6667, 0.8333, 0.0652], ["N", 0.5, 0.0, 0.0652], ["N", 0.6667, 0.3333, 0.0652], ["N", 0.8333, 0.6667, 0.0652], ["N", 0.8333, 0.1667, 0.0652], ["Ga", 0.0, 0.5, 0.1046], ["Ga", 0.1667, 0.8333, 0.1046], ["Ga", 0.0, 0.0, 0.1046], ["Ga", 0.1667, 0.3333, 0.1046], ["Ga", 0.3333, 0.6667, 0.1046], ["Ga", 0.3333, 0.1667, 0.1046], ["Ga", 0.5, 0.5, 0.1046], ["Ga", 0.6667, 0.8333, 0.1046], ["Ga", 0.5, 0.0, 0.1046], ["Ga", 0.6667, 0.3333, 0.1046], ["Ga", 0.8333, 0.6667, 0.1046], ["Ga", 0.8333, 0.1667, 0.1046], ["N", 0.1667, 0.6667, 0.1175], ["N", 0.3333, 1.0, 0.1175], ["N", 0.1667, 0.1667, 0.1175], ["N", 0.3333, 0.5, 0.1175], ["N", 0.5, 0.8333, 0.1175], ["N", 0.5, 0.3333, 0.1175], ["N", 0.6667, 0.6667, 0.1175], ["N", 0.8333, 1.0, 0.1175], ["N", 0.6667, 0.1667, 0.1175], ["N", 0.8333, 0.5, 0.1175], ["N", 0.0, 0.8333, 0.1175], ["N", 1.0, 0.3333, 0.1175], ["Ga", 0.1667, 0.6667, 0.1569], ["Ga", 0.3333, 1.0, 0.1569], ["Ga", 0.1667, 0.1667, 0.1569], ["Ga", 0.3333, 0.5, 0.1569], ["Ga", 0.5, 0.8333, 0.1569], ["Ga", 0.5, 0.3333, 0.1569], ["Ga", 0.6667, 0.6667, 0.1569], ["Ga", 0.8333, 1.0, 0.1569], ["Ga", 0.6667, 0.1667, 0.1569], ["Ga", 0.8333, 0.5, 0.1569], ["Ga", 0.0, 0.8333, 0.1569], ["Ga", 1.0, 0.3333, 0.1569], ["N", 0.0, 0.5, 0.1698], ["N", 0.1667, 0.8333, 0.1698], ["N", 0.0, 0.0, 0.1698], ["N", 0.1667, 0.3333, 0.1698], ["N", 0.3333, 0.6667, 0.1698], ["N", 0.3333, 0.1667, 0.1698], ["N", 0.5, 0.5, 0.1698], ["N", 0.6667, 0.8333, 0.1698], ["N", 0.5, 0.0, 0.1698], ["N", 0.6667, 0.3333, 0.1698], ["N", 0.8333, 0.6667, 0.1698], ["N", 0.8333, 0.1667, 0.1698], ["Ga", 0.0, 0.5, 0.2092], ["Ga", 0.1667, 0.8333, 0.2092], ["Ga", 0.0, 0.0, 0.2092], ["Ga", 0.1667, 0.3333, 0.2092], ["Ga", 0.3333, 0.6667, 0.2092], ["Ga", 0.3333, 0.1667, 0.2092], ["Ga", 0.5, 0.5, 0.2092], ["Ga", 0.6667, 0.8333, 0.2092], ["Ga", 0.5, 0.0, 0.2092], ["Ga", 0.6667, 0.3333, 0.2092], ["Ga", 0.8333, 0.6667, 0.2092], ["Ga", 0.8333, 0.1667, 0.2092], ["N", 0.1667, 0.6667, 0.2221], ["N", 0.3333, 1.0, 0.2221], ["N", 0.1667, 0.1667, 0.2221], ["N", 0.3333, 0.5, 0.2221], ["N", 0.5, 0.8333, 0.2221], ["N", 0.5, 0.3333, 0.2221], ["N", 0.6667, 0.6667, 0.2221], ["N", 0.8333, 1.0, 0.2221], ["N", 0.6667, 0.1667, 0.2221], ["N", 0.8333, 0.5, 0.2221], ["N", 0.0, 0.8333, 0.2221], ["N", 1.0, 0.3333, 0.2221], ["H", 0.3333, 1.0, 0.2427], ["H", 0.1667, 0.1667, 0.2427], ["H", 0.3333, 0.5, 0.2427], ["H", 0.5, 0.8333, 0.2427], ["H", 0.6667, 0.6667, 0.2427], ["H", 0.6667, 0.1667, 0.2427], ["H", 0.8333, 0.5, 0.2427], ["H", 0.0, 0.8333, 0.2427], ["H", 1.0, 0.3333, 0.2427], ["O", 0.868, 0.2078, 0.665], ["O", 0.2705, 0.9156, 0.6966], ["O", 0.5886, 0.1525, 0.9201], ["O", 0.2309, 0.3478, 0.843], ["O", 0.3475, 0.1935, 0.8378], ["Si", 0.7929, 0.6465, 0.7191], ["O", 0.0377, 0.3559, 0.8769], ["Si", 0.6387, 0.6401, 0.8524], ["O", 0.9496, 0.2011, 0.7157], ["O", 0.6993, 0.8789, 0.6827], ["O", 0.4198, 0.7903, 0.816], ["O", 0.8156, 0.1353, 0.9638], ["Ba", 0.1143, 0.0919, 0.8083], ["Si", 0.327, 0.3063, 0.9142], ["O", 0.556, 0.4062, 0.6688], ["O", 0.1653, 0.1818, 0.9192], ["O", 0.0245, 0.7249, 0.7663], ["Si", 0.8332, 0.2022, 0.6968], ["O", 0.661, 0.4086, 0.7889], ["O", 0.3174, 0.3881, 0.6946], ["O", 0.4489, 0.8246, 0.705], ["O", 0.6126, 0.7431, 0.833], ["Si", 0.9892, 0.8447, 0.6142], ["O", 0.0497, 0.9024, 0.924], ["O", 0.4082, 0.6188, 0.773], ["O", 0.0536, 0.4211, 0.822], ["O", 0.35, 0.1936, 0.601], ["O", 0.3166, 0.0341, 0.9245], ["O", 0.4905, 0.5225, 0.9661], ["O", 0.8573, 0.6415, 0.9645], ["Si", 0.2839, 0.7756, 0.7026], ["Si", 0.1299, 0.7598, 0.7917], ["Si", 0.6706, 0.2741, 0.7852], ["O", 0.5416, 0.9639, 0.6581], ["Ba", 0.7484, 0.0053, 0.7563], ["O", 0.9717, 0.8528, 0.6454], ["O", 0.8082, 0.3374, 0.7023], ["Ba", 0.1779, 0.4107, 0.7458], ["Si", 0.3753, 0.7314, 0.7854], ["O", 0.7534, 0.6456, 0.6874], ["Si", 0.2992, 0.0559, 0.7145], ["O", 0.7924, 0.6607, 0.8422], ["Ba", 0.1526, 0.4234, 0.6606], ["O", 0.9918, 0.0311, 0.9628], ["Si", 0.3717, 0.3355, 0.8507], ["O", 0.9628, 0.7004, 0.7159], ["Ba", 0.7784, 0.9651, 0.6341], ["O", 0.048, 0.9128, 0.8497], ["O", 0.5219, 0.1256, 0.7874], ["Si", 0.3896, 0.319, 0.6782], ["Si", 0.3243, 0.3107, 0.6146], ["O", 0.6278, 0.6396, 0.6417], ["Si", 0.8312, 0.5267, 0.6124], ["O", 0.6845, 0.9525, 0.802], ["Si", 0.4013, 0.9994, 0.7703], ["Si", 0.5086, 0.6262, 0.6202], ["O", 0.3387, 0.4565, 0.9228], ["Si", 0.5858, 0.876, 0.8272], ["O", 0.5151, 0.4799, 0.8427], ["O", 0.633, 0.6706, 0.883], ["O", 0.5843, 0.9632, 0.853], ["O", 0.3152, 0.2918, 0.6471], ["Ba", 0.6646, 0.6343, 0.7859], ["O", 0.7105, 0.8546, 0.9621], ["O", 0.2025, 0.7095, 0.7311], ["O", 0.5949, 0.7532, 0.5991], ["Si", 0.5876, 0.9277, 0.6869], ["Ba", 0.2935, 0.8183, 0.6381], ["O", 0.1882, 0.3162, 0.604], ["Ba", 0.6749, 0.6026, 0.9246], ["O", 0.7855, 0.2612, 0.8042], ["O", 0.1909, 0.7814, 0.9066], ["O", 0.7235, 0.2642, 0.7536], ["O", 0.7959, 0.5269, 0.6444], ["O", 0.1291, 0.8501, 0.6029], ["Si", 0.038, 0.0374, 0.9294], ["O", 0.3713, 0.3211, 0.8836], ["O", 0.9512, 0.1844, 0.8341], ["Si", 0.4681, 0.1545, 0.9365], ["O", 0.8834, 0.0207, 0.9214], ["Si", 0.0423, 0.6607, 0.7387], ["O", 0.7545, 0.1334, 0.6032], ["O", 0.2044, 0.6679, 0.786], ["O", 0.7004, 0.37, 0.964], ["O", 0.96, 0.9574, 0.599], ["Si", 0.8495, 0.4955, 0.9528], ["Ba", 0.1081, 0.5315, 0.9155], ["Si", 0.3389, 0.4898, 0.9551], ["O", 0.4391, 0.8758, 0.7661], ["O", 0.207, 0.3464, 0.966], ["O", 0.208, 0.66, 0.6798], ["O", 0.0508, 0.7258, 0.8202], ["Ba", 0.7526, 0.1436, 0.8844], ["O", 0.4627, 0.4707, 0.6041], ["Ba", 0.957, 0.9471, 0.6949], ["O", 0.3903, 0.0588, 0.7409], ["Si", 0.9359, 0.2719, 0.8074], ["O", 0.9116, 0.8446, 0.8029], ["O", 0.3678, 0.84, 0.5893], ["Si", 0.7984, 0.39, 0.7323], ["Si", 0.0795, 0.3385, 0.8474], ["O", 0.9679, 0.5164, 0.6045], ["O", 0.3705, 0.6145, 0.6318], ["O", 0.7249, 0.4866, 0.7305], ["Si", 0.83, 0.0078, 0.9532], ["O", 0.3179, 0.6224, 0.9615], ["O", 0.6729, 0.0752, 0.7044], ["Si", 0.186, 0.8778, 0.9297], ["O", 0.6902, 0.3958, 0.6003], ["O", 0.7695, 0.7538, 0.7358], ["Ba", 0.2958, 0.9462, 0.8595], ["O", 0.8577, 0.6815, 0.6009], ["Si", 0.6838, 0.5594, 0.6607], ["Ba", 0.6545, 0.2206, 0.6444], ["O", 0.1653, 0.06, 0.7238], ["O", 0.4418, 0.291, 0.9323], ["O", 0.9918, 0.2336, 0.7807], ["O", 0.4527, 0.1227, 0.9703], ["O", 0.1833, 0.834, 0.961], ["O", 0.2533, 0.9287, 0.7883], ["O", 0.858, 0.5034, 0.9209], ["Si", 0.9429, 0.7881, 0.8303], ["O", 0.9634, 0.4902, 0.7415], ["O", 0.9814, 0.4834, 0.9647], ["O", 0.3847, 0.1805, 0.6913]]}, "definitions": "The barrier for holes is the channel's valence edge less the insulator's, and that for electrons is the insulator's conduction edge less the channel's. By our own rule, the glass's valence edge passes over one filled level for every 20 anions, which in oxides usually puts it 0.2 to 0.7 eV under the highest, and with nitrogen can put it further. Its conduction edge passes over up to as many empty levels that are spread over fewer than ten atoms.", "run_times": ["r²SCAN and HSE06 on the channel's crystal (4 atoms): 11 s on 16 vCPUs (Intel Xeon).", "melt, quench and vibrations of the glass with PET-MAD, 6 runs (108 atoms): 2,152 to 2,339 s each on 4 vCPUs (AMD EPYC).", "r²SCAN relaxation of the glass in the DFT code, 6 runs (108 atoms): 234 to 599 s each on 16 vCPUs (AMD EPYC).", "levels of the glass in the DFT code, once with HSE06 and twice with dielectric-dependent PBE0, 6 runs (108 atoms): 282 to 669 s each on 16 vCPUs (AMD EPYC, Intel Xeon).", "melt and quench of the insulator on the channel with PET-MAD, 10 runs (293 atoms): 601 to 5,399 s each on 16 vCPUs (AMD EPYC, Intel Xeon).", "r²SCAN relaxation of the stack in the DFT code, 10 runs (383 atoms): 411 to 1,844 s each on 16 vCPUs (AMD EPYC, Intel Xeon)."]}